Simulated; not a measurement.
{"formula": "Cr5Ge3B", "space_group": "P6_3/mcm", "property": "relaxed structure and formation energy", "method": {"name": "r²SCAN", "program": "dft", "known_error": "On magnetic metals in our tests, it missed measured formation enthalpies by 0.08 eV per atom and volumes by 2% on average. Its competing phases and elements may have used any of our builds. Put on one zero, their energies agreed within 0.13 meV per atom in nine of ten, but about one magnetic run in fifty ended in another state."}, "notes": ["A learned potential took the relaxation's first steps, and DFT finished it. No distortion of lower symmetry was looked for, except any that an order of spins or orbitals brings, so the crystal may be unstable against one.", "The hull is built from a list of measured and predicted phases of these elements, in the same method. Most of those were relaxed by a learned potential and then loosely by DFT, which in a few left the potential's cell as it was.", "In our tests the cohesive energies of 22 transition metals missed by 0.4 eV per atom on average, and a compound carries its elements' errors in proportion.", "The states at the Fermi level are averaged over about 0.1 eV.", "A label such as Cr1 counts that element's sites, in the structure's order.", "Our list of phases has no other structure of this formula, so none was compared.", "r²SCAN puts the magnetic metals Cr, Fe and Co too low in energy beside many of their compounds, so one that has been made can seem unstable, most of all where that element is among its competing phases. In our tests, the formation energies of CoSb, Co₂P, Zr₂Co, HfCo₂, FeGe, FeSi and Cr₃Si lay about 0.1 to 0.2 eV per atom above measured ones, but those of Pt's alloys with Cr or Fe (CrPt₃, FePt, FePt₃ and Fe₃Pt) lay about as far below.", "r²SCAN can give a metal moments that are too large, or that the real one lacks, and can choose the wrong order."], "values": {"formation_energy_eV_per_atom": -0.004, "energy_above_hull_meV_per_atom": 99, "cohesive_energy_eV_per_atom": 3.92, "band_gap_eV": 0.0, "states_at_fermi_level_per_eV_per_atom": 0.52, "unenhanced_sommerfeld_coefficient_mJ_per_K2_per_mol_of_atoms": 1.23, "density_g_per_cm3": 7.41, "volume_Å3_per_atom": 12.17, "magnetic_order": "ferromagnetic", "kind_of_order_is_decided_in_this_method": true, "net_moment_μB_per_formula_unit": 7.49, "dimensions_of_bonding": 3, "is_polar": false, "nearest_neighbours_Å": {"Cr–B": 2.14, "Cr–Cr": 2.45, "Cr–Ge": 2.5}, "neighbours": {"Cr1": "8 Cr (2 at 2.45 and 6 at 3.03 Å) and 6 Ge at 2.52 Å", "Cr2": "2 B at 2.14 Å (70° apart), 5 Ge (2 at 2.50, 1 at 2.57 and 2 at 2.69 Å) and 10 Cr (4 at 3.02, 4 at 3.03 and 2 at 3.04 Å)", "Ge": "9 Cr at 2.50 to 2.69 Å and 2 Ge at 2.86 Å", "B": "6 Cr at 2.14 Å [BCr₆ octahedron]"}, "lowest_mixture_of_other_formulas": [{"formula": "Cr5Ge3", "space_group": "I4/mcm", "share_of_atoms": 0.711, "formation_energy_eV_per_atom": -0.012, "structure_is_from": "the Materials Project"}, {"formula": "CrB", "space_group": "I4_1/amd", "share_of_atoms": 0.222, "formation_energy_eV_per_atom": -0.424, "structure_is_from": "the Materials Project"}, {"formula": "Ge", "share_of_atoms": 0.067}], "energy_above_that_mixture_meV_per_atom": 99}, "structure": {"cell": {"a": 7.185, "c": 4.902}, "sites": [["Cr", "4d", "1/3", "2/3", 0], ["Cr", "6g", 0.2444, 0, 0.25], ["Ge", "6g", 0.6023, 0, 0.25], ["B", "2b", 0, 0, 0]], "relaxed_in": "r²SCAN", "before_relaxation": {"source": "a calculated one from the Open Quantum Materials Database", "space_group": "P6_3/mcm", "cell": {"a": 7.182, "c": 4.851}, "sites": [["Cr", "4d", "1/3", "2/3", 0], ["Cr", "6g", 0.2394, 0, 0.25], ["Ge", "6g", 0.6013, 0, 0.25], ["B", "2b", 0, 0, 0]]}}, "notes_on_the_results": {"notes": ["The formation energy is relative to antiferromagnetic bcc Cr, diamond Ge and α-rhombohedral B.", "The relaxed crystal is itself among the listed phases, one built by analogy with a form of V₅Ge₃B."]}, "run_times": {"relaxation_and_ground_state": ["The learned potential PET-OMat, first guess at the structure, which DFT may not use (18 atoms): 12 s on 4 vCPUs (AMD EPYC).", "r²SCAN single point, 2 runs (18 atoms): 17 s (80 k-points, spin-polarised) and 19 s (288 k-points, light settings) on 4 vCPUs (Intel Xeon).", "r²SCAN single point, 19 runs (spin-polarised): from 9 s (18 atoms, 216 k-points, light settings) to 1.8 min (18 atoms, 288 k-points, light settings) on 16 vCPUs (Intel Xeon), summing to 11 min.", "r²SCAN relaxation, 5 runs (spin-polarised): from 21 s (18 atoms, 216 k-points, 6 steps) to 2.7 min (36 atoms, 108 k-points, 6 steps) on 16 vCPUs (Intel Xeon), summing to 5.2 min.", "r²SCAN single point with band energies (18 atoms, 490 k-points, bands at 108 k-points, spin-polarised): 49 s on 16 vCPUs (Intel Xeon).", "Together these used 4.5 vCPU-hours."]}}